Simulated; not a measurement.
{"formula": "ZrO2", "space_group": "P2_1/c", "property": "point defect", "of": {"defect": "interstitial Co"}, "method": {"name": "r²SCAN supercell at one k-point, searched from several starting structures in PBEsol, relaxed in VASP, given its energies by single points in our DFT code, corrected for its size, and set against HSE06's band edges, with VASP's changes of energy in a larger supercell of 144 atoms", "program": "VASP 6.6.1 for the supercells' structures, with our DFT code for their energies, our DFT code for the band edges and the permittivity, and pydefect 0.10.1 for the correction", "known_error": "Twenty-nine levels of Ti to Cu, nearly all in tetrahedral semiconductors, were 0.2 eV from measured ones on average, but both in gaps of over 3.5 eV were 0.8 too high; formation energies were 0.5 eV off for Schottky and Frenkel pairs, nearly all in halides, and a like calculation of neutral oxygen vacancies was 0.8 eV off; those tests had no larger supercell. All those tests but the oxygen vacancies' had VASP's energies for the supercells, and not our DFT code's. The cells weren't relaxed again in our DFT code, which would usually change the energies only slightly. A capture's relaxation and emission peak are more sensitive to that."}, "notes": ["Charges from +4 to −1 were calculated, in a supercell of 72 atoms whose images lie 9.6 Å apart. There, at one mean-value k-point, away from Γ, VASP relaxed 41 defect structures with PBEsol, and then, with r²SCAN, the best at each charge that the defect held. A relaxation stops, often at its first step in the second functional, once it is predicted to gain under 4 meV more in the first or 8 meV in the second, and that gain is counted. One that runs out of steps may have up to 50 meV left. The size correction (after Kumagai and Oba) uses a static permittivity of 17 to 23 by axis.", "The remaining notes are on the crystal's structure and ground state.", "The gap in r²SCAN is typically 20 to 30% too narrow, by our tests."], "caution": "Some of these results are doubtful; see the notes after them.", "structure": {"cell": {"a": 5.154, "b": 5.225, "c": 5.332, "beta": 99.41}, "sites": [["Zr", "4e", 0.2239, 0.0422, 0.2903], ["O", "4e", 0.0503, 0.7427, 0.5222], ["O", "4e", 0.4313, 0.1674, 0.6551]], "relaxed_in": "r²SCAN", "starting_structure": "a measured one from the Crystallography Open Database"}, "values": {"host_band_gap_eV": 5.21, "stable_charges": [4, 3, 2, 1, 0, -1], "transition_levels": [{"charges": "+4/+3", "above_valence_band_eV": 0.36, "below_conduction_band_eV": 4.85}, {"charges": "+3/+2", "above_valence_band_eV": 1.42, "below_conduction_band_eV": 3.78}, {"charges": "+2/+1", "above_valence_band_eV": 3.14, "below_conduction_band_eV": 2.07}, {"charges": "+1/0", "above_valence_band_eV": 4.01, "below_conduction_band_eV": 1.2}, {"charges": "0/-1", "above_valence_band_eV": 4.42, "below_conduction_band_eV": 0.78}], "formation_energy_with_fermi_level_at_valence_band_top_eV": {"+4": -5.51, "+3": -5.15, "+2": -3.73, "+1": -0.59, "0": 3.42, "-1": 7.84}, "formation_energy_with_fermi_level_in_mid_gap_eV": 1.48, "growth_for_these_energies": {"favours_the_defect": "most", "chemical_potentials_from_elements_at_0_K_eV": {"Co": 0.0}, "in_equilibrium_with": ["elemental Co"]}, "unpaired_electrons": {"+4": 3, "+3": 2, "+2": 1, "+1": null, "0": 1, "-1": 0}, "capture_of_a_carrier": {"charge_before": 1, "captures": "hole", "zero_phonon_line_eV": 3.14, "relaxation_energy_eV": null, "mean_phonon_energy_meV": null, "huang_rhys_factor": null, "classical_barrier_to_nonradiative_capture_eV": null, "emission_peak_if_radiative_eV": null, "emission_width_at_300_K_eV": null}}, "ground_state": {"method": "r²SCAN", "program": "our DFT code", "energy_above_hull_meV_per_atom": 0, "magnetic_order": "none"}, "notes_on_the_results": {"notes": ["Aligned by the mean electrostatic potential, HSE06's valence-band top lies 0.70 eV below r²SCAN's, and its conduction-band bottom 0.36 eV above r²SCAN's, whose gap is 4.15 eV with the supercell's settings. Unless it is said below, a deep level stays put while those edges move, so its depth changes by that edge's shift.", "The formation energies and levels are from single points in our DFT code with r²SCAN, at the same k-point, on the structures that VASP relaxed: the perfect cell's and the defect's at charges of +4, +3, +2, +1, 0 and −1. The elements' energies are our DFT code's too, as the chemical potentials are. The structures, the spins, the orbitals that decide which states count, the changes in the larger supercell and the relaxation that follows a capture are VASP's. So are r²SCAN's own gap and band edges above, and the energy by which the perfect crystal traps a carrier, which therefore compares only roughly with the energies here.", "With r²SCAN, VASP also relaxed the states that are stable or nearly so in a larger supercell, of 144 atoms whose images lie 12.5 Å apart, and corrected them likewise. That changed their energies by +0.04 eV at +4, +0.02 eV at +3, −0.02 eV at +2, −0.02 eV at +1, 0.00 eV at 0 and +0.01 eV at −1. The results include those changes, while the structures, the relaxation that follows a capture and any other state's energy are the first cell's. Counting from the valence-band top, the first cell alone gave (+4/+3) at 0.38 eV; (+3/+2) at 1.46 eV; (+2/+1) at 3.13 eV; (+1/0) at 4.00 eV; (0/−1) at 4.41 eV.", "At a charge of +3, with two unpaired electrons and 90% of the atoms' spin on one Co, it has 4 O at 1.83 Å. At a charge of +2, with one unpaired electron and 89% of the atoms' spin on one Co, it has 4 O at 1.88 Å. At a charge of +4, with three unpaired electrons and 72% of the atoms' spin on one Co, it has 4 O at 1.77 to 1.83 Å. At a charge of +1, with two unpaired electrons and 87% of the atoms' spin on one Co, it has 4 O at 1.99 to 2.02 Å. At a charge of 0, with one unpaired electron and 77% of the atoms' spin on one Co, it has 4 O at 1.91 to 2.10 Å.", "At a charge of +1 the defect can capture a hole from the valence-band top, which frees 3.14 eV. The energy that the atoms then give to phonons is too sensitive to the small forces that were left on the initial structure, so it isn't given, and nor is what follows from it. Any error in HSE06's gap passes into these energies. Transitions within Co's own d or f shells weren't calculated. The hole is taken from its band's edge, though by this method it first traps itself in this crystal, by 0.38 eV, which would lower the zero-phonon line by as much.", "Where Co has a partly filled d or f shell, its levels are less sure, since r²SCAN misplaces such a shell. The spin isn't settled, since in the first supercell, with no unpaired electrons the charge of +1 lies only about 0.08 eV higher than with two.", "With the Fermi level less than 1.87 eV above the valence-band top its energy is below zero, so it would form until it had pushed the Fermi level back.", "The size correction reaches 2.2 eV in the first supercell, so the energy at a charge of +4 is less sure. The level (+4/+3) lies inside r²SCAN's own valence band, and would leave the gap if it moved with that edge to HSE06's. By this method, the last hole at a charge of +4 is bound hardly more deeply, if at all, than one that traps itself in the perfect crystal, which gains 0.38 eV with its self-interaction avoided. So it may belong or pass to the host, and that charge may not be stable. Its structure at a charge of −1 isn't described here, and may differ by bonds that are broken or made. Only its likeliest places were calculated, so a lower one may have been missed. Only the nearest neighbours are listed, so longer bonds may be left out. HSE06 often makes so wide a gap too narrow, by a few tenths of an eV or, in the widest, by over 2 eV, so levels may lie further from one edge or both than is given, and one just inside the true gap may be missed. The edges' error also passes into the formation energies of charged states, and of those with a shallow or localised carrier.", "The functionals r²SCAN and HSE06 agree that this defect can turn positive (a donor level) or negative (an acceptor level), but not on its charges: in r²SCAN it is stable at a charge of +4, +3, +2, +1, 0 and −1; in HSE06 at +3, +2, +1, 0 and −1. A level counts here however deep it is, and needn't dope the crystal. Of the levels that can be compared, (0/−1) differs most: r²SCAN and HSE06 put it 85% and 94% of the way up their gaps, and differ by 9% of the gap. These results aren't independent: the hybrid starts from r²SCAN's structures and spins and tries no other charge, and r²SCAN takes HSE06's band edges. The defect wasn't calculated in DD-RSH-CAM. The programs differ too, since r²SCAN's energies are our DFT code's and a hybrid's are VASP's, which can account for part of any disagreement. In r²SCAN, the two programs put this defect's levels up to 0.07 eV apart, or 1.4% of the gap."]}, "run_times": {"this_property": ["Our DFT code, r²SCAN single point, 8 runs: from 8 s (12 atoms, 72 k-points) to 2.0 min (73 atoms, 1 k-point, spin-polarised, charged cell) on 4 vCPUs, summing to 10 min.", "Our DFT code, HSE06 single point with band energies (12 atoms, 40 k-points, bands at 5 k-points): 29 s on 16 vCPUs (AMD EPYC).", "Our DFT code, r²SCAN single point with band energies (12 atoms, 126 k-points, bands at 4 k-points): 7 s on 4 vCPUs (AMD EPYC).", "Our DFT code, r²SCAN DFPT Γ-point phonons, permittivity and Born charges with their ground state (12 atoms, 72 k-points, further k-points of its own for the field's response): 28 s on 16 vCPUs (Intel Xeon).", "pydefect, finite-size charge corrections, 52 runs: 2 to 3 s each on 4 vCPUs (AMD EPYC), summing to 2.0 min.", "Its runs, timed or not, include those on the perfect crystal, and any on an element, but not those behind its hull of competing phases."]}}